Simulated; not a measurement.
{"formula": "BaCa3Zn2", "space_group": "P4mm", "property": "Bader charges", "method": {"name": "r²SCAN, with Bader's analysis of the density", "program": "our DFT code", "known_error": "In our tests on over 100 crystals, our DFT code's and VASP's mean charges of an element differed by 0.01 e in the median, and by about 0.3 e at most, in perchlorates, where our DFT code's match a calculation with all the electrons."}, "notes": ["Sites are numbered by element in the order of the structure's list, and are given only where an element's atoms differ by 0.05 e or more.", "A Bader charge is not an oxidation state: in a salt it's usually smaller, and in an alloy it also counts how the atoms share the space.", "Our own script averages the atoms' charges, and gives any maximum of the density on a bond between two like atoms of a non-metal or metalloid to those atoms.", "Electrons between the atoms, as in an electride, count as an atom's unless the density has a maximum there."], "values": {"mean_charges_e": {"Ba": 0.76, "Ca": 1.06, "Zn": -1.97}, "charges_of_unlike_sites_e": {"Ca1": 1.15, "Ca2": 1.16, "Ca3": 0.88, "Zn1": -2.07, "Zn2": -1.87}, "mean_basin_volumes_Å3": {"Ba": 36.8, "Ca": 22.4, "Zn": 47.3}}, "structure": {"cell": {"a": 3.804, "c": 13.717}, "sites": [["Ba", "1a", 0, 0, 0], ["Ca", "1a", 0, 0, 0.2744], ["Ca", "1b", 0.5, 0.5, 0.4896], ["Ca", "1b", 0.5, 0.5, 0.7446], ["Zn", "1a", 0, 0, 0.6174], ["Zn", "1b", 0.5, 0.5, 0.1588]], "relaxed_in": "r²SCAN", "starting_structure": "a calculated one from the Open Quantum Materials Database"}, "ground_state": {"method": "r²SCAN", "program": "our DFT code", "energy_above_hull_meV_per_atom": 22, "magnetic_order": "none"}, "run_times": {"this_property": ["Our DFT code, r²SCAN single point with Bader charges (6 atoms, 486 k-points): 27 s on 4 vCPUs (AMD EPYC)."]}}